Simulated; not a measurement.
{"formula": "Ti5Al2C3", "space_group": "R-3m", "property": "dilute substitutional solute", "of": {"solute": "Si"}, "method": {"name": "r²SCAN supercell, relaxed in a fixed cell and corrected for its strain", "program": "dft", "known_error": "In pure non-magnetic metals, plain r²SCAN missed 22 measured heats of solution by 0.13 eV on average and up to 0.5, 32 changes of volume by 0.6 Å³ and up to 3.8, with transition metals' the worst, and 18 bindings with a vacancy by 0.07 eV and up to 0.2, and all three heats at saturation were 0.3 to 0.7 eV too high; no compound was checked."}, "notes": ["One atom of Si took the place of one of Al or C or Ti in a supercell of 90 atoms that repeats every 9.2 Å, and the atoms were relaxed in the fixed cell. Each of six unlike sites was calculated.", "An element's sites are numbered in the order in which the structure lists them."], "values": {"replaces": "Al", "heat_of_solution_from_its_element_eV": -1.02, "chemical_potential_of_the_replaced_atom_for_that_heat_from_its_element_eV": -0.78, "heat_of_solution_at_saturation_eV": 0.49, "change_of_volume_Å3_per_solute_atom": -3.8}, "structure": {"cell": {"a": 3.064, "c": 48.534}, "sites": [["Ti", "3a", 0, 0, 0], ["Ti", "6c", 0, 0, 0.1903], ["Ti", "6c", 0, 0, 0.2845], ["Al", "6c", 0, 0, 0.0961], ["C", "3b", 0, 0, 0.5], ["C", "6c", 0, 0, 0.36]], "relaxed_in": "r²SCAN", "starting_structure": "a calculated one from the Materials Project"}, "ground_state": {"method": "r²SCAN", "program": "dft", "energy_above_hull_meV_per_atom": 0, "magnetic_order": "none"}, "notes_on_the_results": {"notes": ["Its heat of solution on Al is −1.02 eV, counted from Si (space group Fd-3m), so dissolving it gives off heat. That is for the growth of the host that favours the solute most, with a chemical potential, counted from the element at 0 K, of −0.78 eV for Al, in equilibrium with solid Ti₃AlC₂ from the Materials Project and solid Ti₃C₂ from Alexandria. The heat would be 1.78 eV on C1, 1.88 eV on C2, 2.33 eV on Ti2, 2.33 eV on Ti3 and 3.81 eV on Ti1, in the growth that favours each. So those differences needn't be site preferences. The Si prefers the site of Al to that of C1 by 2.80 eV where the host is grown poorest in Al or C or Ti. At saturation the heat on Al is 0.49 eV, with chemical potentials, counted from the elements at 0 K, of −1.10 eV for Si and −0.38 eV for Al, in equilibrium with solid Ti₂AlC from the Materials Project, solid Ti₃AlC₂ from the Materials Project, solid TiAl₂ from the Materials Project and solid Ti₁₅Si₉C (structure by analogy). That heat depends on how stable solid Ti₁₅Si₉C really is, for which only a predicted structure was used. The higher the heat at saturation, the less dissolves.", "With the Si on Al, relaxing moves the nearest atoms: 6 Ti by 0.04 Å inwards; 6 Al by 0.02 Å outwards. The Si stays on the site, and as nearest neighbours has 6 Ti at 2.86 Å and 6 Al at 3.09 Å. By the cell's stress and the host's bulk modulus, each atom of Si would shrink the crystal by 3.8 Å³, or 29% of a mean atom's volume. This state has no moments, and no run started with one on the solute.", "On C1 the Si would change the volume by +12.0 Å³, and has 6 Ti at 2.31 Å. On C2 it would change the volume by +12.3 Å³, and has 6 Ti at 2.27 to 2.38 Å. On Ti2 it would change the volume by −4.3 Å³, and has 3 C at 1.98 Å. On Ti3 it would change the volume by −3.8 Å³, and has 3 C at 1.94 Å.", "No site between the atoms was calculated. Each cell was relaxed again after the Si had been pushed 0.3 Å off its place, so that no symmetry could hold it. That gained no more than 0.02 eV. A lower form may still have been missed. Zero-point motion and the entropy of vibrations are left out."]}, "run_times": {"this_property": ["Choice of a supercell: 3 s on 16 vCPUs (AMD EPYC).", "r²SCAN single point, 3 runs (10 atoms, 1,080 k-points): 27 to 44 s each on 4 vCPUs (AMD EPYC), summing to 1.8 min.", "r²SCAN single point, 12 runs (90 atoms): from 52 s (15 k-points, spin-polarised) to 4.2 min (120 k-points) on 16 vCPUs (AMD EPYC), summing to 27 min.", "r²SCAN relaxation in a fixed cell, 18 runs (90 atoms, 15 k-points): from 32 s (4 steps) to 1.8 min (5 steps) on 16 vCPUs (AMD EPYC), summing to 23 min.", "Together these used 13 vCPU-hours.", "Its runs, timed or not, include those on the perfect crystal, but not any shared ones behind its elements' energies and its competing phases."]}}